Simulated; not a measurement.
{"formula": "Cu2ZnGeSe4", "space_group": "I-42m", "property": "core-level shift in X-ray photoemission", "of": {"line": "Se 3d", "reference": "2H-NbSe₂, in space group 194"}, "method": {"name": "r²SCAN without spin–orbit coupling, with a core electron taken out of one atom in a supercell of 64 atoms, and the valence electrons relaxed (ΔSCF). Our own script subtracts the reference crystal's result", "program": "VASP 6.6.1", "known_error": "In our tests on 31 lines of mostly covalent crystals with a gap and no oxygen or halogen, it missed the measured shifts by 0.3 eV on average, usually too high, and by about 0.9 in diamond, AlN and ZnS, while in ionic oxides most shifts were about 1 eV too high."}, "notes": ["Counted from the valence band's top, as the known error's measurements of such crystals are too, a shift tells as much of that top as of the atom's charge. Counted from the Fermi level, as most spectra are, the line would lie higher by up to that top's real distance from the conduction band. The top is r²SCAN's, whose error differs between kinds of state, so a small shift between two crystals with unlike tops may be the functional's.", "A positive shift is a higher binding energy than the reference's. The initial-state part is from the level's depth in the ground state, and the screening part is positive where the hole is screened less well than in the reference. Satellites, vibrations and surfaces are left out.", "The level's depth is from the crystal's own cell, and the screening part from two runs of the supercell with the same settings, with the hole and without. There the hole's atom is a species of its own, and the others may have softer PAW files.", "The reference was calculated at its measured structure.", "The remaining notes are on the crystal's structure and ground state.", "Another structure of this formula, one from our own calculations in space group I-4, lies 5 meV per atom below the crystal.", "r²SCAN puts Cu's and Ag's filled d levels too high, so such a compound's gap is typically 0.6 to 1.1 eV too narrow, and can close."], "caution": "Some of these results are doubtful; see the notes after them.", "values": {"binding_energy_from_the_valence_band_top_eV": 54.34, "binding_energy_shift_eV": 1.24, "initial_state_part_eV": 0.96, "screening_part_eV": 0.28, "counted_from": "the valence band's top", "reference_counted_from": "the Fermi level"}, "structure": {"cell": {"a": 5.58, "c": 11.187}, "sites": [["Cu", "4d", 0, 0.5, 0.25], ["Zn", "2a", 0, 0, 0], ["Ge", "2b", 0, 0, 0.5], ["Se", "8i", 0.2451, 0.2451, 0.3709]], "relaxed_in": "r²SCAN", "starting_structure": "a calculated one from the Materials Project"}, "ground_state": {"method": "r²SCAN", "program": "our DFT code", "energy_above_hull_meV_per_atom": 8, "magnetic_order": "none"}, "notes_on_the_results": {"notes": ["The permittivity couldn't be calculated, so the supercell is left charged, with no correction for that. The energies may be too low by 0.1 to 0.3 eV."]}, "run_times": {"this_property": ["VASP, r²SCAN ground state with its core levels, 2 runs: 56 s (6 atoms, 784 k-points) and 58 s (8 atoms, 600 k-points) on 16 vCPUs (AMD EPYC).", "VASP, r²SCAN ΔSCF core-level binding energy from a ground state and a core-hole run, 2 runs: 6.2 min (64 atoms, 9 k-points) and 11 min (54 atoms, 3×3×3 k-mesh) on 16 vCPUs (AMD EPYC).", "Together these used 5.2 vCPU-hours.", "Its runs, timed or not, include those on its reference."]}}